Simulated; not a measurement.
{"reaction": "SnF3(OH) → SnF3 + OH", "what": "Loss of OH from trifluoro(hydroxo)tin as a radical, in the gas", "ligands": {"OH": "hydroxo"}, "about": "Each species is calculated as one uncharged molecule in vacuum, in its lowest form found, whatever its form in a real solid, liquid or vapour. Molecules are chosen to fill series, and some have never been made.", "series": ["Loss of OH from MF3(OH) as a radical, in the gas", "Loss of X from SnF3X as a radical, in the gas", "Loss of OH from Sn(OH)Z3 as a radical, in the gas", "Loss of OH from Sn(OH)ₙF₄₋ₙ as a radical, in the gas"], "method": {"program": "The DFT code, in Gaussian basis sets, with all electrons and scalar relativity (X2C).", "structures": "Shapes, conformers and spins were searched with the learned potential OrbMol-v2. The lowest few of each spin were then relaxed in PBE0-D3(BJ), which also gave the harmonic vibrations. That used x2c-TZVPPall on C and H, and the energies' basis on other atoms.", "energies": "Single points on those structures, each with a search for lower electronic states, in x2c-TZVPPall (quadruple zeta from K on) with added diffuse functions, and with no counterpoise correction. Open shells are unrestricted, and so is a singlet where that lowers it. Each species has the spin that is lowest in ωB97M-V, which is the main method. ωB97M(2) is a double hybrid.", "CCSD(T)": "On restricted Hartree–Fock orbitals, in x2c-TZVPPall, plus MP2's change on going to x2c-QZVPPall with added diffuse functions. Hf to Hg instead have cc-pwCVTZ-PP and cc-pwCVQZ-PP, with core potentials. The valence is correlated, with any shells just under it, and the rest is frozen. It isn't extrapolated to a complete basis.", "thermal_terms": "An ideal gas at 1 bar, of rigid rotors with PBE0-D3(BJ)'s unscaled harmonic vibrations. The entropy of modes under about 100 cm⁻¹ is damped by Grimme's formula. Only one conformer counts, so entropies and free energies of floppy molecules are rough. All the methods share these terms, and the spin–orbit shift.", "charges_and_bond_orders": "Intrinsic charges and spin populations come from the DFT code's own form of intrinsic atomic orbitals, and bond orders are Wiberg–Mayer indices in similar orbitals.", "spin_orbit_coupling": "Its shift is that of self-consistent two-component PBE0, in a triple-zeta basis with spin–orbit core potentials on heavy atoms. A light degenerate radical has its first-order lowering instead, and a free F, Cl or Br atom has its hydride's shift plus that lowering (an atom's from the DFT code's built-in PBE atom)."}, "check_against_measurements": "This reaction counts as unchecked, as the check had too few cases like it. On 36 measured main-group bond enthalpies (nearly all to H, halogens or alkyls, and none of them to Ga or In), ωB97M-V is off by a mean of 10 kJ/mol (3.1%), and passes the marks that were set beforehand.", "check_of_the_search": "Of 139 random reactions that were searched again, with 2.5 times the effort and other random starts, 0 of 263 species and 2 of 32 saddles came out over 4 kJ/mol lower. The largest fall in a barrier was 41 kJ/mol (13%). The reaction enthalpies moved by a mean of 0.1 kJ/mol (0.04%). That leaves out 1 whose repeat hadn't ended.", "products_less_reactants": {"enthalpy_at_298_K_kJ_per_mol": {"ωB97M-V": 354.8, "PBE0-D3(BJ)": 343.1, "r²SCAN-D4": 341.5, "ωB97M(2)": 363.4, "CCSD(T)": 365.7}, "agreement": "The 5 values agree on its sign. They span 24 kJ/mol, or 7% of ωB97M-V's.", "its_parts_kJ_per_mol": {"ωB97M-V electronic energy": 365.4, "spin–orbit shift": -0.9, "PBE0-D3(BJ) zero-point energy": -13.5, "heating to 298 K": 3.8}, "PBE0-D3(BJ)_entropy_at_298_K_J_per_mol_K": 140, "ωB97M-V_Gibbs_energy_at_1_bar_kJ_per_mol": {"298 K": 313, "500 K": 284, "700 K": 255}, "D3(BJ)_dispersion's_part_of_PBE0's_value_kJ_per_mol": 3.0}, "the_broken_bond_in_PBE0-D3(BJ)": {"ligand": "OH", "distances_Å": {"Sn–O": 1.922}, "bond_order": 0.82, "relaxed_force_constant_N_per_m": 383, "ligand's_intrinsic_charge_e": -0.43, "ligand's_Bader_charge_e": -0.57, "electronic_energy_to_part_the_unrelaxed_fragments_kJ_per_mol": 355, "their_relaxation_afterwards_kJ_per_mol": {"the rest": -3, "the ligand": 0}}, "ceilings_on_the_rate": {"method": "A rough ceiling, as no path was searched: the equilibrium constant, times the rate at which the two products would rejoin if every collision of hard spheres 5 Å across did so, and at most kT/h. A barrier to rejoining, a change of spin or the need to line up makes the real rate lower, perhaps by powers of ten. It's the forward rate alone, in the high-pressure limit, so a small molecule at a reactor's pressure can be far slower, and a surface far faster. The rates aren't checked against measurements, and an error of 10 kJ/mol changes one 8-fold at 300 °C. The methods share their entropies, whose error can be tenfold too, and isn't in the spread.", "200 °C": {"log10_of_the_rate_per_s": {"ωB97M-V": -21.8, "PBE0-D3(BJ)": -20.5, "r²SCAN-D4": -20.3, "ωB97M(2)": -22.7, "CCSD(T)": -23.0}, "spread_across_methods_in_powers_of_ten": 2.7, "in_ωB97M-V": {"set_by": "the products' parting", "ΔH_kJ_per_mol": 354, "log10_of_the_prefactor_of_exp(−ΔH/RT)_per_s": 17.4}}, "300 °C": {"log10_of_the_rate_per_s": {"ωB97M-V": -14.9, "PBE0-D3(BJ)": -13.9, "r²SCAN-D4": -13.7, "ωB97M(2)": -15.7, "CCSD(T)": -15.9}, "spread_across_methods_in_powers_of_ten": 2.2, "in_ωB97M-V": {"set_by": "the products' parting", "ΔH_kJ_per_mol": 354, "log10_of_the_prefactor_of_exp(−ΔH/RT)_per_s": 17.3}}, "400 °C": {"log10_of_the_rate_per_s": {"ωB97M-V": -10.2, "PBE0-D3(BJ)": -9.2, "r²SCAN-D4": -9.1, "ωB97M(2)": -10.8, "CCSD(T)": -11.0}, "spread_across_methods_in_powers_of_ten": 1.9, "in_ωB97M-V": {"set_by": "the products' parting", "ΔH_kJ_per_mol": 353, "log10_of_the_prefactor_of_exp(−ΔH/RT)_per_s": 17.2}}}, "species": [{"species": "SnF3(OH)", "name": "trifluoro(hydroxo)tin", "formula": "HF3OSn", "spin": "singlet", "starts_relaxed": {"by the learned potential": 24, "by DFT, until clearly higher": 4}, "in_PBE0-D3(BJ)": {"bonds_to_the_centre": [{"ligand": "F", "count": 3, "distances_Å": {"Sn–F": 1.885}, "bond_order": 0.65, "relaxed_force_constant_N_per_m": 418, "ligand's_intrinsic_charge_e": -0.57}, {"ligand": "OH", "count": 1, "distances_Å": {"Sn–O": 1.922}, "bond_order": 0.82, "relaxed_force_constant_N_per_m": 383, "ligand's_intrinsic_charge_e": -0.43}], "angles_degrees": {"F–Sn–F": [106, 108, 109], "F–Sn–O": [111, 112]}, "centre's_charge_e": {"intrinsic": 2.15, "Bader": 2.66}, "dipole_moment_D": 2.29, "highest_filled_level_eV": -10.49, "orbital_gap_eV": 7.41, "zero_point_energy_kJ_per_mol": 50.1, "entropy_at_298_K_J_per_mol_K": 359, "strongest_harmonic_infrared_bands_[cm⁻¹,km/mol]": [[181, 78], [670, 187], [685, 103], [896, 67], [3880, 116]], "atoms_Å": "Sn 0.000 0.000 0.000; F -0.472 -1.599 -0.878; F -1.553 1.061 0.201; F 0.589 -0.503 1.718; O 1.355 0.958 -0.969; H 1.078 1.845 -1.216"}}, {"species": "SnF3", "name": "tin trifluoride", "formula": "F3Sn", "spin": "doublet", "⟨S²⟩_in_ωB97M-V": 0.754, "starts_relaxed": {"by the learned potential": 16, "by DFT, until clearly higher": 3}, "in_PBE0-D3(BJ)": {"bonds_to_the_centre": [{"ligand": "F", "count": 3, "distances_Å": {"Sn–F": 1.909}, "bond_order": 0.68, "relaxed_force_constant_N_per_m": 369, "ligand's_intrinsic_charge_e": -0.56}], "angles_degrees": {"F–Sn–F": [106]}, "centre's_charge_e": {"intrinsic": 1.69, "Bader": 2.07}, "centre's_intrinsic_spin_population": 0.69, "dipole_moment_D": 3.1, "highest_filled_level_eV": -8.77, "orbital_gap_eV": 3.22, "zero_point_energy_kJ_per_mol": 14.0, "entropy_at_298_K_J_per_mol_K": 316, "strongest_harmonic_infrared_bands_[cm⁻¹,km/mol]": [[150, 20], [182, 33], [613, 29], [625, 204]], "atoms_Å": "Sn 0.000 0.000 0.000; F -1.341 -0.200 -1.345; F -0.804 1.044 1.382; F 1.346 1.113 -0.772"}}, {"species": "OH", "name": "hydroxyl radical", "formula": "HO", "smiles": "[OH]", "spin": "doublet", "⟨S²⟩_in_ωB97M-V": 0.753}], "run_times": ["search over shapes, conformers and spins, with the learned potential OrbMol-v2, 3 runs (2 to 6 atoms): 10 to 38 s each on 4 vCPUs (AMD EPYC, Intel Xeon).", "PBE0-D3(BJ) relaxations and vibrations, in the DFT code, 3 runs (2 to 6 atoms): 5 to 293 s each on 4 vCPUs (AMD EPYC).", "single points in four functionals, with PBE0's charges and bond orders, in the DFT code, 3 runs (2 to 6 atoms): 8 to 64 s each on 4 vCPUs (AMD EPYC).", "PBE0 single points without and with spin–orbit coupling, in the DFT code, 3 runs (2 to 6 atoms): 4 to 27 s each on 4 vCPUs (AMD EPYC).", "CCSD(T) in a triple-zeta basis, and MP2 in a quadruple-zeta one, in the DFT code, 2 runs (4 to 6 atoms): 29 to 32 s each on 8 vCPUs (AMD EPYC).", "CCSD(T) in a triple-zeta basis, and MP2 in a quadruple-zeta one, in the DFT code (2 atoms): 3 s on 4 vCPUs (AMD EPYC).", "PBE0-D3(BJ) single points of the two unrelaxed fragments, in the DFT code (4 atoms): 7 s on 4 vCPUs (AMD EPYC)."]}